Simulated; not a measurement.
{"formula": "Cs3Ag(SeO4)2", "space_group": "P-3m1", "property": "refractive index and optical absorption", "method": {"name": "r²SCAN by independent particles, moved to HSE06's gap, without excitons, local fields, phonons or spin–orbit coupling", "program": "dft", "known_error": "In our tests on 54 crystals with direct gaps over 1.2 eV, it missed the refractive index measured below the gap by 3% on average, while Abbe numbers were about a quarter too high, and absorption near the edge was often only half the measured."}, "notes": ["The remaining notes are on the crystal's structure and ground state.", "r²SCAN puts Cu's and Ag's filled d levels too high, so such a compound's gap is typically 0.8 to 1.5 eV too narrow, and can close."], "caution": "Some of these results are doubtful; see the notes after them.", "structure": {"cell": {"a": 6.238, "c": 8.164}, "sites": [["Cs", "1a", 0, 0, 0], ["Cs", "2d", "1/3", "2/3", 0.3155], ["Ag", "1b", 0, 0, 0.5], ["Se", "2d", "1/3", "2/3", 0.7538], ["O", "2d", "1/3", "2/3", 0.9541], ["O", "6i", 0.1889, 0.8111, 0.6838]], "relaxed_in": "r²SCAN", "starting_structure": "a calculated one from the Alexandria database"}, "values": {"refractive_index_at_long_wavelengths": 1.71, "electronic_permittivity": 2.91, "refractive_index_at_589_nm": 1.73, "birefringence_at_long_wavelengths": 0.006, "birefringence_at_589_nm": 0.006, "abbe_number": 46, "onset_of_direct_absorption_at_1_per_μm_eV": 5.16, "onset_above_band_gap_eV": 0.73, "onset_of_direct_absorption_at_10_per_μm_eV": 5.96, "direct_absorption_at_589_nm_per_μm": 0, "efficiency_of_an_ideal_solar_cell_0.5_μm_thick_by_direct_absorption_percent": 0.0}, "ground_state": {"method": "r²SCAN", "program": "dft", "energy_above_hull_meV_per_atom": 29, "magnetic_order": "none"}, "notes_on_the_results": {"notes": ["Every transition is moved up by 1.34 eV, which makes the least direct gap 4.51 eV, as in HSE06. The band gap in HSE06 is 4.43 eV, and without phonons nothing is absorbed between the two.", "The transition across r²SCAN's least direct gap, at Γ, is forbidden or nearly so: its Kane energy 2|p|²/m is under 0.01 eV. The first transition at that point whose mean Kane energy is 1 eV or more lies 1.29 eV higher.", "Direct absorption that is under 1 per μm, but can still matter in a thick piece, begins at the least direct gap of 4.51 eV.", "Some polarisation reaches 1 per μm at 5.08 eV, and at 5.35 eV all of them do, a spread of 0.27 eV. By axis, it is first reached at 5.08 eV across c and 5.35 eV along c.", "Up to 12 eV, the mean ε₂, smoothed by 0.1 eV, has peaks of 2.0 at 6.9 eV, 2.2 at 9.3 eV and 2.4 at 10.6 eV.", "Spin–orbit coupling, which is left out, narrows the band gap by 0.06 eV, and may move the onsets by as much.", "The onsets share the error of HSE06's gap. In our tests on crystals other than halides to which it gave 4 to 6 eV, HSE06 missed 14 measured band gaps by 0.4 eV on average, nearly always too narrow, and 28 edges of absorption by as much, either way."]}, "run_times": {"this_property": ["HSE06 single point with band energies (14 atoms, 18 k-points, bands at 3 k-points): 22 s on 16 vCPUs (Intel Xeon).", "r²SCAN single point with independent-particle optics (14 atoms, 72 k-points, 117 bands, k·p interpolation between the k-points): 45 s on 4 vCPUs (Intel Xeon).", "r²SCAN single point with independent-particle optics (14 atoms, 72 k-points, 1 k-point for the optics, 26 empty bands): 23 s on 4 vCPUs (Intel Xeon).", "Together these used 10 vCPU-minutes."]}}